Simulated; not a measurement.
{"formula": "K2PdCl4", "space_group": "P4/mmm", "property": "Seebeck coefficient against doping and temperature", "of": {"carriers": "electrons"}, "method": {"name": "Boltzmann equation at a constant relaxation time, on r²SCAN's bands with spin–orbit coupling and without rVV10", "program": "The DFT code and BoltzTraP2 26.3.1", "known_error": "In our only tests with gaps over 1 eV in r²SCAN, on three oxides and TiCoSb, whose gaps reach 2.2 eV, it fell short of all 14 measured coefficients, typically by a third."}, "notes": ["BoltzTraP2 interpolated the bands from 96 k-points that symmetry leaves distinct, and misses further points near the edges by about 1 meV.", "Each mass is that of one parabolic band with as many electrons and the same conductivity or Seebeck coefficient.", "While one sign of carrier conducts, the coefficient depends on how the relaxation time changes with energy, and not on its length. The second set of values has scattering in proportion to the density of states, which in doped crystals missed measurements by more, nearly always falling short, and sometimes had the wrong sign.", "The highest power factor is sought among the dopings of 10¹⁷ to 10²¹ per cm³ that give the coefficient the carriers' own sign, and leave the Fermi level within 0.5 eV of the gap.", "Doping only moves the Fermi level in the static crystal's bands, which is crude at 10²¹ per cm³. Phonon drag and polarons are left out, and whether the crystal can be so doped or so heated isn't calculated.", "The remaining notes are on the crystal's structure and ground state.", "In our tests on compounds of Rh, Ir, Pd, Pt or Au with oxygen or a halogen, the gap in r²SCAN+rVV10 was typically 30 to 50% narrower than HSE06's, which may itself be too wide."], "caution": "Some of these results are doubtful; see the notes after them.", "values": {"net_doping_per_cm3": [1e+18, 1e+19, 1e+20, 1e+21], "seebeck_coefficient_microvolt_per_K": {"300 K": [-560, -363, -179, -54], "600 K": [-655, -458, -264, -94], "900 K": [-701, -504, -307, -120]}, "seebeck_coefficient_with_scattering_by_density_of_states_microvolt_per_K": {"300 K": [-498, -303, -125, -34], "600 K": [-594, -396, -206, -60], "900 K": [-648, -450, -255, -81]}, "seebeck_coefficient_by_axis_microvolt_per_K": {"a": {"300 K": [-560, -364, -180, -55], "600 K": [-657, -459, -265, -95], "900 K": [-703, -505, -308, -121]}, "c": {"300 K": [-539, -341, -153, -4], "600 K": [-608, -409, -213, -32], "900 K": [-634, -448, -250, -60]}}, "conductivity_over_relaxation_time_1e18_per_ohm_m_s": {"300 K": [0.025, 0.25, 2.4, 20], "600 K": [0.023, 0.23, 2.2, 19], "900 K": [0.02, 0.2, 1.9, 17]}, "conductivity_over_relaxation_time_by_axis_1e18_per_ohm_m_s": {"a": {"300 K": [0.036, 0.36, 3.5, 30], "600 K": [0.033, 0.33, 3.2, 28], "900 K": [0.029, 0.29, 2.9, 25]}, "c": {"300 K": [0.0031, 0.031, 0.28, 1.1], "600 K": [0.0021, 0.021, 0.19, 0.92], "900 K": [0.0015, 0.014, 0.14, 0.77]}}, "undoped_seebeck_coefficient_microvolt_per_K": {"900 K": -647}, "undoped_seebeck_coefficient_with_scattering_by_density_of_states_microvolt_per_K": {"900 K": -884}, "undoped_seebeck_coefficient_by_axis_microvolt_per_K": {"a": {"900 K": -997}, "c": {"900 K": 888}}, "undoped_conductivity_over_relaxation_time_1e18_per_ohm_m_s": {"900 K": 0.00064}, "undoped_conductivity_over_relaxation_time_by_axis_1e18_per_ohm_m_s": {"a": {"900 K": 0.00078}, "c": {"900 K": 0.00036}}, "undoped_carriers_of_each_sign_per_cm3": {"900 K": 2.7e+16}, "fermi_level_above_the_conduction_band_bottom_eV": {"300 K": [-0.1, -0.04, 0.03, 0.18], "600 K": [-0.27, -0.15, -0.02, 0.17], "900 K": [-0.45, -0.27, -0.09, 0.15]}, "conductivity_mass_in_electron_masses": {"300 K": [1.1, 1.1, 1.2, 1.4], "600 K": [1.2, 1.3, 1.3, 1.5], "900 K": [1.4, 1.4, 1.4, 1.7]}, "seebeck_mass_in_electron_masses": {"300 K": [1.7, 1.7, 1.7, 1.8], "600 K": [1.8, 1.8, 1.8, 1.7], "900 K": [1.7, 1.7, 1.7, 1.5]}, "highest_power_factor_over_relaxation_time_1e10_W_per_m_K2_s": {"300 K": 8.5, "600 K": 21, "900 K": 28}, "doping_at_that_power_factor_per_cm3": {"300 K": 3e+20, "600 K": 4e+20, "900 K": 5e+20}, "seebeck_coefficient_at_that_power_factor_microvolt_per_K": {"300 K": -120, "600 K": -155, "900 K": -174}, "gap_of_these_bands_eV": 1.62}, "structure": {"cell": {"a": 7.002, "c": 4.008}, "sites": [["K", "2e", 0, 0.5, 0.5], ["Pd", "1a", 0, 0, 0], ["Cl", "4j", 0.2339, 0.2339, 0]], "relaxed_in": "r²SCAN+rVV10", "starting_structure": "a measured one from the Crystallography Open Database"}, "ground_state": {"method": "r²SCAN+rVV10", "program": "dft", "energy_above_hull_meV_per_atom": 0, "magnetic_order": "none"}, "notes_on_the_results": {"notes": ["The bands have a gap of 1.62 eV, against a gap of 1.66 eV without spin–orbit coupling.", "Within 0.3 eV of their bottom, the conduction bands have minima at M (one valley). Valleys with a barrier of under 15 meV between them count as one.", "The undoped values hang on the gap, and the coefficient above all on the assumption that electrons and holes have the same relaxation time. At 900 K they hold only for a perfect crystal, since a real one's defects can outnumber so few carriers. At 900 K the coefficient can be tens of μV/K off, since the sums count no state over 18 kT from the Fermi level. At 300 and 600 K the gap is too wide for the sums to give them.", "The values without an axis are for grains of all orientations side by side. It can conduct under 5% as well along c as it does at best, so the coefficient there is of little use."]}, "run_times": {"this_property": ["r²SCAN single point, 2 runs (7 atoms): 5 s (48 k-points) and 7 s (192 k-points) on 4 vCPUs (AMD EPYC).", "r²SCAN single point with band energies, 3 runs (7 atoms, 48 k-points): from 7 s (bands at 17 k-points) to 10 s (bands at 54 k-points) on 4 vCPUs (AMD EPYC), summing to 24 s.", "r²SCAN+SOC single point with band energies, 2 runs (7 atoms, 48 k-points): 5 s (bands at 33 k-points) and 16 s (bands at 92 k-points) on 16 vCPUs (Intel Xeon).", "r²SCAN+SOC single point with band energies (7 atoms, 48 k-points, bands at 7 k-points): 15 s on 4 vCPUs (Intel Xeon).", "BoltzTraP2, band interpolation and Boltzmann transport (7 atoms, 6 bands, 96 irreducible k-points): 3 s on 4 vCPUs (AMD EPYC).", "BoltzTraP2, band interpolation and search for valleys (7 atoms, 6 bands, 96 irreducible k-points): 2 s on 4 vCPUs (AMD EPYC).", "Together these used 9.3 vCPU-minutes."]}}